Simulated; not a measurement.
{"formula": "Ti5Bi2As2", "space_group": "Cmce", "property": "plasma frequency and Fermi velocity", "method": {"name": "r²SCAN", "program": "The DFT code and BoltzTraP2 26.3.1", "known_error": "In our tests on 28 metals, its plasma frequencies missed the measured ones by 13% in the median and were mostly too high, most of all in the magnets Fe and FeSn, at 1.7 and 2.6 times the measured."}, "notes": ["BoltzTraP2 interpolated the bands from 1960 irreducible k-points. The sums over the Fermi surface are at 300 K, without spin–orbit coupling. The plasma frequency is Drude's, unscreened. All electrons are taken to have one mean free path λ, which isn't calculated. Correlations that make electrons heavier are left out.", "These are the figures of the magnetic order that is given, and can change much with that order."], "caution": "The crystal's structure or ground state is in some doubt; see the notes after the results.", "values": {"plasma_frequency_eV": 1.77, "rms_fermi_velocity_1e5_m_per_s": 1.9, "resistivity_times_mean_free_path_1e-16_ohm_m2": 32.2, "lowest_plasma_frequency_eV": 1.52, "highest_plasma_frequency_eV": 1.93, "resistivity_times_mean_free_path_along_best_axis_1e-16_ohm_m2": 29.3, "resistivity_times_mean_free_path_along_worst_axis_1e-16_ohm_m2": 39.9}, "structure": {"cell": {"a": 13.85, "b": 7.057, "c": 7.029}, "sites": [["Ti", "4a", 0, 0, 0], ["Ti", "16g", 0.1142, 0.145, 0.3447], ["Bi", "8d", 0.2063, 0, 0], ["As", "8f", 0, 0.1489, 0.643]], "relaxed_in": "r²SCAN", "starting_structure": "a calculated one from the Alexandria database"}, "ground_state": {"method": "r²SCAN", "program": "dft", "energy_above_hull_meV_per_atom": 78, "magnetic_order": "antiferromagnetic", "kind_of_order_is_decided_in_this_method": false}, "notes_on_the_results": {"notes": ["The plasma frequency is 1.93 eV along c, 1.83 along b and 1.52 along a, with a root mean square of 1.77. On their own k-mesh, these sums have 0.63 states per eV and atom at the Fermi level.", "The resistivity times λ is 29.3 × 10⁻¹⁶ Ω m² along c, 29.4 along b and 39.9 along a, with a harmonic mean of 32.2.", "The remaining notes are on the crystal's structure and ground state.", "The magnetic order is undecided, since the lowest states are too close to rank with confidence. Only some starts reach its moments, and DFT often gives such a metal moments that the real one lacks, so this one's may not be real."]}, "run_times": {"this_property": ["r²SCAN single point with band energies, 13 runs (18 atoms, 256 k-points, spin-polarised): from 1.7 min (bands at 52 k-points) to 8.1 min (bands at 490 k-points) on 16 vCPUs, summing to 70 min.", "BoltzTraP2, band interpolation and Boltzmann transport, 5 runs (18 atoms): from 4 s (18 bands, 52 irreducible k-points) to 26 s (20 bands, 1,960 irreducible k-points) on 4 vCPUs (Intel Xeon), summing to 47 s.", "Together these used 19 vCPU-hours."]}}